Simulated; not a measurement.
{"formula": "GaGeBr3", "space_group": "Cmcm", "property": "band gap", "method": {"name": "HSE06, without phonons or spin–orbit coupling, but for the values that name the coupling", "program": "dft", "known_error": "In our tests on 31 oxides and halides of Zn, Cd, Ga, In, Ge, Sn or Sb, HSE06's gap was nearly always narrower than the measured one, by 0.55 eV on average."}, "notes": ["HSE06's band edges were sought on its k-mesh, at points where the ground state's bands lie at or near their edges, and where its own levels pointed to a narrower gap. So a place that symmetry doesn't fix is usually taken from those bands, and is only rough.", "If this is a halide perovskite, its gap with the coupling is far too narrow: in our tests by 0.5 eV with germanium, and in static cubic cells by 1.1 to 2.1 with tin and 1.5 with lead.", "Coordinates of k are in the reciprocal axes of the conventional cell."], "structure": {"cell": {"a": 4.054, "b": 13.206, "c": 10.425}, "sites": [["Ga", "4c", 0, 0.2543, 0.25], ["Ge", "4a", 0, 0, 0], ["Br", "4c", 0, 0.9259, 0.25], ["Br", "8f", 0, 0.3609, 0.558]], "relaxed_in": "r²SCAN+rVV10", "starting_structure": "a guess, made by putting other elements into a structure that a learned potential had relaxed, and scaling its cell"}, "values": {"band_gap_eV": 2.44, "gap_type": "indirect", "valence_top_at": "near k = (0.22, 0, 0)", "conduction_bottom_at": "zone-boundary point k = (0, 1, 0)", "least_direct_gap_eV": 2.67, "least_direct_gap_at": "zone-boundary point k = (0, 1, 0)", "band_gap_with_spin_orbit_eV": 2.42}, "ground_state": {"method": "r²SCAN+rVV10", "program": "dft", "energy_above_hull_meV_per_atom": 199, "band_gap_eV": 1.99, "magnetic_order": "none"}, "notes_on_the_results": {"notes": ["The gap with spin–orbit coupling is HSE06's, less the 0.02 eV that the coupling takes from the gap in r²SCAN on this structure."]}, "run_times": {"this_property": ["HSE06 single point with band energies (10 atoms, 48 k-points, bands at 4 k-points): 24 s on 16 vCPUs (Intel Xeon).", "r²SCAN single point, 2 runs (10 atoms): 9 s (48 k-points) and 17 s (162 k-points) on 4 vCPUs (Intel Xeon).", "r²SCAN single point with band energies, 3 runs (10 atoms, 48 k-points): from 11 s (bands at 11 k-points) to 18 s (bands at 52 k-points) on 4 vCPUs (Intel Xeon), summing to 41 s.", "r²SCAN+SOC single point with band energies (10 atoms, 48 k-points, with a search for the band edges over many further k-points): 15 s on 16 vCPUs (Intel Xeon).", "Together these used 15 vCPU-minutes.", "Of these, the runs added for a study of the band edges with spin–orbit coupling (methods run: r²SCAN, r²SCAN+SOC) used 8.5 vCPU-minutes.", "A calculation may also rest on runs that weren't added for it."]}}